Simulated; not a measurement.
{"material": "amorphous SiO₂/largely crystalline HfO₂ with an oxide layer of 50% Ba and 50% P", "family": "dipole layers between amorphous silica and largely crystalline hafnia", "design": {"dopant": "P", "codopant": "Ba", "share": 50}, "added_cations_1e14_per_cm2": {"Ba": 3.63, "P": 3.63}, "method": "Learned potentials made this structure. NEP89 quenched the two films, and PET-MAD relaxed them, and then, with every mass set to 25 u, melted the middle of the stack at 5000 K, held it at 3200 K for 4.5 ps, cooled it to 1400 K in 9 ps and then to 100 K, and relaxed it. r²SCAN at 500 eV (PAW, Γ point, dipole correction) then relaxed it for up to 12 steps, towards 0.12 eV/Å. Atoms tagged 0 stayed where the potentials put them, and those tagged 2 moved as one body. The undoped stacks' and crystalline oxides' values were calculated beforehand in the DFT code, with the same PAW files. A threshold shift is the vacuum step of a blank, which is the same stack with a layer of HfO₂, less this stack's. In trials with P alone, no chain of bonds joined the silica to the hafnia in 3 of 16 cells. The shift of such a cell is that of two separate faces with the oxide between them, and not of a bonded gate stack.", "check_against_measurements": "This method missed its check: for six elements, differences between mean shifts were 0.32 V off, where 0.25 was allowed and predicting no change gives 0.44. That supports a large change's direction, and not its size. The other quantities are unchecked. No measured shift was compared for Ba. No measured shift was compared for P.", "limits": "There is no silicon channel, gate metal or fixed charge, and the layer was put at the interface by hand. The potentials have no explicit long-range electrostatics. PET-MAD's energies favour large dipoles more than r²SCAN's do, so it probably exaggerates differences between layers. The slab's free faces can set its gap. The melt's height is fixed by an assumed volume for each oxide, which the added thickness mostly repeats.", "note": "This is one small glass. Its step scatters from glass to glass by 0.6 to 1.2 V, depending on the layer, so only the mean of many is a prediction. A state's shares are as the DFT code divides it among the atoms, and another division would give other shares.", "zero_of_the_shifts": "The blank only adds HfO₂ to HfO₂, which should shift nothing, yet its vacuum step lies 0.26 ± 0.05 V from that of the stack with no layer, for an unknown cause. So the zero of these shifts is unsure by about that much, and those from the blank were mostly more negative than the measured ones.", "threshold_shift_of_all_cells_V": {"mean": -0.84, "standard_error": 0.082, "cells": 128, "mean_from_the_stack_with_no_layer": -0.575}, "r2SCAN": {"vacuum_step_hafnia_less_silica_eV": -2.023, "slab_gap_eV": 3.387, "highest_filled_state_shares": {"O": 0.94, "Si": 0.04, "Hf": 0.0, "P": 0.0, "Ba": 0.02}, "lowest_empty_state_shares": {"O": 0.4, "Si": 0.0, "Hf": 0.59, "P": 0.0, "Ba": 0.0}, "threshold_shift_V": 1.107, "largest_force_left_eV_per_angstrom": 0.086, "dopants": {"Ba": {"effective_coordination_number": 5.07, "oxygen_bond_angstrom": 2.721, "share_of_its_oxygens_on_Si": 0.57, "share_of_its_oxygens_on_Hf": 0.33}, "P": {"effective_coordination_number": 3.95, "oxygen_bond_angstrom": 1.539, "share_of_its_oxygens_on_Si": 0.12, "share_of_its_oxygens_on_Hf": 0.69}}, "Si_O_Si_bridges": 45, "oxygens_on_one_Si": 7, "O_O_bonds": 0}, "structure_from_the_learned_potentials": {"cell_angstrom": [10.5, 10.5, 31.0], "elements": "O O O O O O O O O O Si O O Si O Si O Si Si Si O O Si O Si Si O O O O O O O O O Si Si Si Si O O O O Si Si Si Si O O O O O O Si O Si Si Si O Si Si O O O Si O O O O O O O O O Hf O O Hf O O O O Hf Hf O Hf Hf O O O O O O O Hf Hf Hf O O O Hf O O O O Hf O O O O O Hf Hf O O O O Hf O O O Hf Hf O O Hf Hf O O O Hf O Hf O O Hf Hf O Hf O Hf O O O O P O Ba O O P O O P O Ba O Ba O P O O Ba O O O", "tags": "1111110101100110011011001100011111101000000011001010110101000101010000002122121222221111211211111221122111122212122222112121221122222111112122111111111111111111111111", "positions_angstrom": [[3.686, 4.58, 12.98], [2.176, 9.917, 14.485], [8.768, 9.832, 10.877], [0.787, 0.588, 10.838], [1.442, 5.316, 12.034], [9.403, 1.886, 14.323], [4.453, 9.65, 7.225], [8.72, 9.962, 14.936], [8.537, 1.467, 6.776], [8.037, 7.532, 10.436], [3.007, 5.853, 12.249], [7.376, 3.233, 5.463], [0.946, 4.693, 7.465], [3.35, 2.988, 13.136], [6.18, 10.319, 10.906], [6.876, 3.673, 9.387], [5.668, 2.308, 6.988], [6.237, 2.23, 14.037], [1.258, 2.194, 10.834], [7.638, 4.477, 6.504], [7.452, 4.815, 10.37], [6.939, 2.142, 9.918], [7.037, 1.801, 6.248], [3.736, 7.984, 9.284], [9.356, 0.849, 15.575], [10.076, 10.222, 10.036], [4.227, 7.091, 6.877], [0.634, 2.072, 7.057], [2.06, 8.692, 7.358], [6.908, 0.834, 13.587], [4.885, 2.329, 13.138], [3.914, 6.024, 10.884], [9.525, 5.738, 11.561], [0.042, 3.11, 11.45], [9.177, 3.798, 16.014], [10.15, 5.696, 7.489], [8.924, 3.431, 14.482], [1.544, 3.213, 7.794], [5.978, 0.838, 9.636], [6.539, 0.26, 5.872], [0.088, 8.867, 9.191], [5.784, 6.479, 8.854], [7.687, 3.846, 8.002], [4.573, 2.698, 8.114], [7.292, 8.907, 11.147], [4.848, 7.072, 10.072], [0.469, 8.68, 7.609], [9.09, 5.178, 6.364], [5.738, 7.957, 11.094], [5.279, 3.87, 9.029], [7.356, 3.43, 13.952], [10.352, 9.984, 6.833], [2.597, 2.346, 11.766], [7.273, 9.828, 14.115], [9.738, 0.863, 8.963], [0.012, 4.573, 12.12], [5.798, 6.813, 7.246], [8.567, 6.024, 10.279], [4.536, 1.378, 9.07], [9.944, 0.983, 7.363], [3.575, 8.362, 7.695], [9.932, 4.409, 13.634], [6.461, 5.6, 6.418], [0.521, 0.772, 15.902], [6.073, 9.755, 7.088], [2.514, 2.694, 14.432], [9.519, 5.755, 8.982], [6.605, 8.215, 6.936], [3.15, 3.108, 7.454], [6.627, 10.364, 8.504], [1.504, 2.949, 9.382], [10.481, 7.232, 7.092], [4.606, 1.28, 23.719], [1.212, 4.94, 19.89], [1.104, 8.001, 25.109], [1.102, 9.255, 23.526], [8.119, 10.074, 19.829], [6.353, 5.416, 24.008], [9.726, 5.212, 17.955], [1.106, 6.529, 23.721], [6.352, 4.041, 25.479], [8.1, 9.257, 23.526], [9.854, 5.418, 24.009], [4.606, 2.749, 25.11], [0.735, 9.904, 19.541], [1.071, 3.676, 21.458], [9.735, 0.904, 19.935], [6.725, 3.488, 17.511], [8.103, 6.532, 23.719], [0.591, 8.847, 16.126], [4.628, 2.352, 19.9], [1.107, 4.003, 23.529], [2.569, 2.444, 21.69], [6.318, 10.385, 21.874], [2.856, 6.345, 20.052], [1.038, 8.979, 21.372], [1.334, 8.401, 18.09], [2.856, 1.602, 25.536], [2.853, 4.042, 25.487], [1.11, 6.481, 16.98], [8.137, 3.488, 21.404], [9.849, 1.603, 25.536], [2.856, 6.853, 25.537], [6.348, 2.594, 21.69], [9.941, 2.433, 21.398], [8.735, 3.251, 17.922], [8.456, 4.522, 19.775], [6.353, 9.293, 25.484], [8.104, 1.284, 23.71], [4.604, 6.531, 23.717], [3.12, 7.587, 18.431], [9.851, 0.167, 24.01], [4.322, 3.281, 21.552], [6.352, 6.85, 25.536], [9.854, 6.852, 25.535], [4.61, 9.256, 23.524], [4.601, 4.004, 23.528], [2.853, 0.167, 24.009], [9.718, 7.79, 21.401], [9.866, 5.079, 21.862], [1.103, 1.279, 23.726], [4.432, 9.254, 21.454], [4.605, 8.001, 25.108], [9.88, 10.307, 21.822], [2.854, 9.294, 25.478], [8.104, 2.751, 25.105], [6.159, 1.118, 20.021], [7.978, 2.079, 19.715], [8.104, 4.009, 23.523], [6.358, 1.6, 25.533], [8.103, 8.001, 25.11], [9.852, 4.044, 25.48], [6.356, 0.164, 24.008], [3.014, 7.78, 21.404], [1.088, 7.386, 19.947], [9.771, 6.125, 20.037], [8.046, 8.929, 21.4], [9.784, 7.57, 18.182], [1.104, 2.752, 25.113], [5.021, 9.905, 19.719], [2.855, 5.414, 24.013], [9.849, 9.294, 25.481], [6.084, 7.791, 21.685], [3.084, 5.003, 21.693], [5.789, 2.092, 15.601], [1.504, 10.053, 15.812], [10.419, 2.325, 18.688], [0.142, 7.594, 13.79], [6.02, 9.278, 14.929], [8.647, 1.348, 16.905], [10.056, 6.455, 17.08], [6.539, 5.297, 21.757], [7.488, 8.865, 12.802], [6.311, 6.512, 20.813], [2.836, 7.241, 13.02], [1.799, 3.373, 16.649], [9.339, 6.622, 15.788], [4.194, 9.471, 12.847], [2.746, 10.256, 21.88], [5.598, 2.525, 17.108], [5.103, 6.24, 19.934], [4.236, 3.13, 17.249], [5.036, 9.235, 17.254], [2.43, 10.055, 17.059], [5.837, 1.194, 17.879], [7.633, 6.982, 20.135]]}, "structure_after_r2SCAN": {"cell_angstrom": [10.5, 10.5, 31.0], "elements": "O O O O O O O O O O Si O O Si O Si O Si Si Si O O Si O Si Si O O O O O O O O O Si Si Si Si O O O O Si Si Si Si O O O O O O Si O Si Si Si O Si Si O O O Si O O O O O O O O O Hf O O Hf O O O O Hf Hf O Hf Hf O O O O O O O Hf Hf Hf O O O Hf O O O O Hf O O O O O Hf Hf O O O O Hf O O O Hf Hf O O Hf Hf O O O Hf O Hf O O Hf Hf O Hf O Hf O O O O P O Ba O O P O O P O Ba O Ba O P O O Ba O O O", "tags": "1111110101100110011011001100011111101000000011001010110101000101010000002122121222221111211211111221122111122212122222112121221122222111112122111111111111111111111111", "positions_angstrom": [[3.631, 4.546, 12.975], [2.018, 9.791, 14.314], [8.745, 9.816, 10.851], [0.791, 0.549, 10.822], [1.42, 5.218, 11.94], [9.395, 1.715, 14.238], [4.453, 9.65, 7.225], [8.641, 9.812, 14.866], [8.537, 1.467, 6.776], [8.03, 7.513, 10.395], [2.959, 5.805, 12.204], [7.376, 3.233, 5.463], [0.946, 4.693, 7.465], [3.347, 2.938, 13.074], [6.169, 10.29, 10.887], [6.876, 3.673, 9.387], [5.668, 2.308, 6.988], [6.222, 2.13, 13.914], [1.234, 2.162, 10.802], [7.638, 4.477, 6.504], [7.444, 4.806, 10.378], [6.94, 2.139, 9.918], [7.037, 1.801, 6.248], [3.736, 7.984, 9.284], [9.303, 0.682, 15.492], [10.059, 10.212, 10.027], [4.227, 7.091, 6.877], [0.634, 2.072, 7.057], [2.06, 8.692, 7.358], [6.885, 0.731, 13.466], [4.892, 2.306, 13.008], [3.902, 5.99, 10.864], [9.503, 5.701, 11.563], [-0.023, 3.044, 11.381], [9.182, 3.586, 15.934], [10.15, 5.696, 7.489], [8.927, 3.268, 14.39], [1.544, 3.213, 7.794], [5.978, 0.838, 9.636], [6.539, 0.26, 5.872], [0.088, 8.867, 9.191], [5.784, 6.479, 8.854], [7.687, 3.846, 8.002], [4.573, 2.698, 8.114], [7.274, 8.876, 11.105], [4.832, 7.047, 10.062], [0.469, 8.68, 7.609], [9.09, 5.178, 6.364], [5.726, 7.932, 11.077], [5.279, 3.87, 9.029], [7.364, 3.306, 13.869], [10.352, 9.984, 6.833], [2.576, 2.325, 11.716], [7.206, 9.729, 14.02], [9.738, 0.863, 8.963], [-0.013, 4.498, 12.068], [5.798, 6.813, 7.246], [8.558, 6.008, 10.269], [4.536, 1.378, 9.07], [9.944, 0.983, 7.363], [3.575, 8.362, 7.695], [9.933, 4.276, 13.583], [6.461, 5.6, 6.418], [0.445, 0.551, 15.874], [6.073, 9.755, 7.088], [2.545, 2.554, 14.368], [9.519, 5.755, 8.982], [6.605, 8.215, 6.936], [3.15, 3.108, 7.454], [6.627, 10.364, 8.504], [1.504, 2.949, 9.382], [10.481, 7.232, 7.092], [4.462, 0.93, 23.528], [1.075, 4.648, 19.687], [0.959, 7.651, 24.918], [0.957, 8.905, 23.334], [7.996, 9.76, 19.634], [6.208, 5.066, 23.817], [9.48, 5.07, 17.836], [0.962, 6.179, 23.53], [6.208, 3.692, 25.288], [7.955, 8.907, 23.335], [9.709, 5.068, 23.818], [4.461, 2.399, 24.919], [0.625, 9.626, 19.375], [0.907, 3.35, 21.236], [9.609, 0.608, 19.769], [6.635, 3.24, 17.425], [7.958, 6.182, 23.527], [0.518, 8.615, 15.953], [4.451, 2.005, 19.712], [0.962, 3.653, 23.338], [2.41, 2.131, 21.499], [6.181, 10.052, 21.684], [2.71, 6.039, 19.864], [0.903, 8.67, 21.18], [1.23, 8.133, 17.912], [2.711, 1.252, 25.345], [2.708, 3.692, 25.296], [0.92, 6.222, 16.832], [7.987, 3.144, 21.239], [9.704, 1.253, 25.345], [2.711, 6.503, 25.345], [6.186, 2.26, 21.497], [9.788, 2.098, 21.286], [8.639, 3.036, 17.817], [8.331, 4.215, 19.648], [6.208, 8.943, 25.293], [7.959, 0.935, 23.519], [4.459, 6.181, 23.526], [2.994, 7.27, 18.251], [9.706, -0.183, 23.818], [4.161, 2.959, 21.353], [6.208, 6.5, 25.344], [9.709, 6.503, 25.344], [4.465, 8.906, 23.333], [4.456, 3.654, 23.336], [2.708, -0.183, 23.818], [9.574, 7.488, 21.224], [9.75, 4.767, 21.684], [0.958, 0.93, 23.534], [4.297, 8.93, 21.26], [4.46, 7.651, 24.917], [9.727, 9.984, 21.637], [2.709, 8.944, 25.286], [7.959, 2.401, 24.914], [6.014, 0.811, 19.815], [7.853, 1.767, 19.567], [7.959, 3.659, 23.332], [6.214, 1.25, 25.342], [7.958, 7.651, 24.919], [9.707, 3.694, 25.289], [6.211, -0.186, 23.817], [2.879, 7.467, 21.219], [0.952, 7.094, 19.766], [9.633, 5.847, 19.876], [7.896, 8.622, 21.2], [9.65, 7.414, 18.01], [0.959, 2.402, 24.922], [4.898, 9.579, 19.525], [2.71, 5.064, 23.822], [9.704, 8.944, 25.29], [5.933, 7.459, 21.513], [2.931, 4.684, 21.509], [5.752, 1.93, 15.46], [1.421, 9.838, 15.675], [10.327, 2.121, 18.643], [-0.072, 7.546, 13.594], [5.912, 9.194, 14.775], [8.58, 1.154, 16.826], [9.866, 6.278, 16.925], [6.396, 4.969, 21.564], [7.519, 8.76, 12.745], [6.168, 6.192, 20.631], [2.737, 7.198, 12.947], [1.704, 3.171, 16.55], [9.15, 6.454, 15.639], [4.075, 9.445, 12.717], [2.616, 9.934, 21.694], [5.516, 2.288, 16.97], [4.96, 5.926, 19.752], [4.16, 2.893, 17.114], [4.993, 8.831, 17.08], [2.38, 9.768, 16.89], [5.74, 0.927, 17.698], [7.485, 6.666, 19.95]]}, "run_times": ["melt and quench of 2 cells with the learned potential PET-MAD, 64 runs (166 atoms): 2,567 to 7,205 s each on 4 vCPUs (AMD EPYC, Intel Xeon).", "r²SCAN relaxation, 128 runs (166 atoms): 124 to 1,775 s each on 16 vCPUs (AMD EPYC, Intel Xeon).", "HSE06 single point, 4 runs (166 atoms): 391 to 830 s each on 16 vCPUs (AMD EPYC)."]}